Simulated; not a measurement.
{"material": "amorphous Ti₀.₆Sc₀.₄O₁.₃₁N₀.₃₃ on Si", "family": "amorphous insulators on silicon, germanium and other cubic channels", "design": {"channel": "Si", "host": "Ti", "guest": "Sc", "share": 0.4, "nitrogen": 0.2}, "what": "one periodic stack of amorphous Ti₀.₆Sc₀.₄O₁.₃₁N₀.₃₃ and Si(001), with two interfaces", "formula": "Sc18Ti27N18O70Si88", "method": "A stack is periodic, with two abrupt interfaces on Si(001), and has no native oxide, interlayer, hydrogen or fixed charge. The insulator has just enough extra anions to take the electrons of the faces' cut bonds. The insulator was melted and quenched between the faces by the learned potential PET-MAD, with every mass set to 25 u, under restraints that keep the channel whole, its back bonds free of anions, the anions apart and the film unpolarised. Then r²SCAN relaxed it for up to about eight steps at one k-point, with the channel's inner planes held, and lined up the two sides by the potentials at their atoms. The insulator's edges are medians over 6 cells of the glass alone, which PET-MAD quenched and r²SCAN relaxed. They are from PBE0 with 1/ε∞ of exact exchange, in one snapshot of PET-MAD's zero-point and 300 K vibrations. The channel's edges are HSE06's at r²SCAN's lattice, with the valence edge raised as spin–orbit coupling raises r²SCAN's. The code is our DFT code, but for the channel's lattice and spin–orbit shift and the glass's ε∞, which are VASP's.", "check_against_measurements": {"summary": "This method failed its check, against internal photoemission from one group on 12 channels and photoemission from seven groups on silicon. Between channels, a change in the insulator's conduction edge over the channel's valence edge was 0.68 eV off (root mean square), where 0.5 was allowed and predicting no change gives 0.70. A change of insulator was 0.69 eV off for electrons, against 0.64, and 0.87 for holes, against 0.92. Without silica, both were about twice as far off as predicting no change. Against internal photoemission, the conduction edges of insulators other than silica lay 0.5 eV too low on silicon, on average, and 0.5 eV too high on germanium. Barriers for holes were 0.7 eV too high on average, and Al₂O₃'s and HfO₂'s on silicon 0.9 to 2.3 eV too high. Nine of the alloy channels weren't compared, SiGe among them. The channel's gap, which the barrier for electrons subtracts, is unchecked, as are the density, the permittivity and the bonds.", "properties": {}}, "caveats": ["The potential feels no long-range field, and it sets where the ions near the interface end up, and so the interface's dipole. Melting eight pairs again in r²SCAN moved their mean barriers by up to 0.7 eV, and the standard errors leave that out.", "A stack has a gap if r²SCAN gives it over 0.3 eV at its one k-point. The others are averaged in, and the mean is unsound if they are the majority.", "By our own rule, a cell is partly crystallised if its cations' strongest Bragg peak is over half a perfect crystal's. Glassy ones have 0.15 to 0.4 of it, and some lie between.", "The hybrid's gaps of these glasses can miss those of real films by about 2 eV either way. Silica's is 9.9 eV against a measured 8.9 (Afanas'ev and Stesmans, 2000)."], "against_photoemission": "This very pair wasn't compared. In the check's TiO₂ on Si, the barrier for holes is 1.13 eV above one group's measured value. Nitrogen moves the valence edge, and this design may miss by another amount.", "this_stack": {"electron_barrier_ev": -0.026, "hole_barrier_ev": 2.704, "r2scan_gap_at_one_k_point_ev": 0.005}, "mean_of_all_stacks": {"electron_barrier_ev": 0.065, "hole_barrier_ev": 2.613, "percent_with_a_gap": 50.0}, "partly_crystallised": false, "strongest_bragg_peak_of_the_cations": 0.284, "mean_atom_of_the_channel_faces": {"bonds_to_insulator_anions": 2.0, "bonds_to_insulator_cations": 0.062, "bonds_along_the_face": 0.0, "share_with_under_four_bonds": 0.0}, "largest_force_left_ev_angstrom": 0.144, "quench_ps": 13.8, "structure_from_learned_potential": {"lattice_angstrom": [[10.88, 0.0, 0.0], [0.0, 10.88, 0.0], [0.0, 0.0, 30.85]], "sites_fractional": [["Si", 0.0277, 0.0232, 0.4483], ["Si", 0.2345, 0.2438, 0.4448], ["Si", 0.0196, 0.5193, 0.4393], ["Si", 0.2258, 0.7289, 0.4381], ["Si", 0.5041, 0.0303, 0.4461], ["Si", 0.7112, 0.2278, 0.4472], ["Si", 0.521, 0.5191, 0.4397], ["Si", 0.7223, 0.728, 0.4407], ["Si", 0.1223, 0.3729, 0.397], ["Si", 0.3748, 0.1352, 0.3976], ["Si", 0.1205, 0.8797, 0.398], ["Si", 0.3766, 0.6266, 0.3968], ["Si", 0.6258, 0.372, 0.3972], ["Si", 0.8717, 0.1284, 0.4049], ["Si", 0.6131, 0.8799, 0.4012], ["Si", 0.8728, 0.6271, 0.3972], ["Si", 0.9954, 0.2458, 0.3548], ["Si", 0.2509, 0.0029, 0.3541], ["Si", 0.9976, 0.7526, 0.3531], ["Si", 0.251, 0.4978, 0.3534], ["Si", 0.4995, 0.2533, 0.3524], ["Si", 0.7509, 0.9989, 0.3571], ["Si", 0.5001, 0.7534, 0.3533], ["Si", 0.751, 0.4984, 0.3532], ["Si", 0.125, 0.125, 0.3086], ["Si", 0.375, 0.375, 0.3086], ["Si", 0.125, 0.625, 0.3086], ["Si", 0.375, 0.875, 0.3086], ["Si", 0.625, 0.125, 0.3086], ["Si", 0.875, 0.375, 0.3086], ["Si", 0.625, 0.625, 0.3086], ["Si", 0.875, 0.875, 0.3086], ["Si", 0.0, 0.0, 0.2645], ["Si", 0.25, 0.25, 0.2645], ["Si", 0.0, 0.5, 0.2645], ["Si", 0.25, 0.75, 0.2645], ["Si", 0.5, 0.0, 0.2645], ["Si", 0.75, 0.25, 0.2645], ["Si", 0.5, 0.5, 0.2645], ["Si", 0.75, 0.75, 0.2645], ["Si", 0.125, 0.375, 0.2204], ["Si", 0.375, 0.125, 0.2204], ["Si", 0.125, 0.875, 0.2204], ["Si", 0.375, 0.625, 0.2204], ["Si", 0.625, 0.375, 0.2204], ["Si", 0.875, 0.125, 0.2204], ["Si", 0.625, 0.875, 0.2204], ["Si", 0.875, 0.625, 0.2204], ["Si", 0.0, 0.25, 0.1763], ["Si", 0.25, 0.0, 0.1763], ["Si", 0.0, 0.75, 0.1763], ["Si", 0.25, 0.5, 0.1763], ["Si", 0.5, 0.25, 0.1763], ["Si", 0.75, 0.0, 0.1763], ["Si", 0.5, 0.75, 0.1763], ["Si", 0.75, 0.5, 0.1763], ["Si", 0.125, 0.125, 0.1322], ["Si", 0.375, 0.375, 0.1322], ["Si", 0.125, 0.625, 0.1322], ["Si", 0.375, 0.875, 0.1322], ["Si", 0.625, 0.125, 0.1322], ["Si", 0.875, 0.375, 0.1322], ["Si", 0.625, 0.625, 0.1322], ["Si", 0.875, 0.875, 0.1322], ["Si", 0.9996, 0.0006, 0.0882], ["Si", 0.2539, 0.2451, 0.0858], ["Si", 0.0011, 0.4987, 0.0908], ["Si", 0.2546, 0.7465, 0.0888], ["Si", 0.4983, 0.9999, 0.0843], ["Si", 0.7507, 0.2497, 0.0887], ["Si", 0.5002, 0.5005, 0.0863], ["Si", 0.7448, 0.7537, 0.0862], ["Si", 0.1259, 0.3778, 0.0466], ["Si", 0.3682, 0.1184, 0.036], ["Si", 0.1213, 0.8662, 0.0477], ["Si", 0.3792, 0.6294, 0.0409], ["Si", 0.6238, 0.3688, 0.0435], ["Si", 0.8768, 0.1271, 0.0441], ["Si", 0.6258, 0.8783, 0.0367], ["Si", 0.8762, 0.6215, 0.0481], ["Si", 0.9803, 0.2785, 0.0028], ["Si", 0.2358, 0.9696, 0.9956], ["Si", 0.0182, 0.7213, 0.0036], ["Si", 0.2294, 0.5178, 0.0017], ["Si", 0.5297, 0.2214, 0.9959], ["Si", 0.7496, 0.0227, 0.9946], ["Si", 0.4696, 0.7796, 0.9917], ["Si", 0.7685, 0.4857, 0.0043], ["N", 0.3178, 0.6232, 0.8818], ["O", 0.8063, 0.0945, 0.8193], ["Sc", 0.3242, 0.7928, 0.9077], ["O", 0.6351, 0.1178, 0.9847], ["Sc", 0.057, 0.5054, 0.6983], ["Sc", 0.6565, 0.1767, 0.7886], ["O", 0.8726, 0.5947, 0.823], ["O", 0.8326, 0.9972, 0.9524], ["N", 0.5853, 0.2836, 0.6664], ["O", 0.2551, 0.787, 0.4867], ["Ti", 0.879, 0.7736, 0.534], ["Ti", 0.448, 0.5751, 0.85], ["N", 0.5325, 0.0332, 0.6852], ["Ti", 0.8216, 0.503, 0.7721], ["Ti", 0.8544, 0.7518, 0.7263], ["O", 0.7821, 0.8535, 0.7732], ["Ti", 0.6262, 0.3232, 0.6041], ["Ti", 0.141, 0.8737, 0.8418], ["O", 0.5112, 0.2844, 0.7516], ["Sc", 0.4979, 0.6763, 0.7611], ["N", 0.8533, 0.2091, 0.6661], ["Ti", 0.1793, 0.5065, 0.5959], ["Ti", 0.1462, 0.2754, 0.5421], ["N", 0.462, 0.5814, 0.702], ["Ti", 0.3748, 0.9407, 0.6868], ["Ti", 0.5681, 0.7081, 0.6651], ["O", 0.0355, 0.1765, 0.8074], ["N", 0.6149, 0.1205, 0.4623], ["O", 0.6122, 0.7885, 0.7155], ["Sc", 0.1682, 0.1689, 0.7618], ["Sc", 0.9433, 0.3113, 0.6168], ["O", 0.1546, 0.9643, 0.7839], ["O", 0.1939, 0.7879, 0.6812], ["O", 0.6727, 0.1608, 0.6016], ["O", 0.6357, 0.8125, 0.6223], ["O", 0.7602, 0.3056, 0.4883], ["O", 0.4593, 0.4675, 0.4842], ["Ti", 0.8107, 0.5563, 0.6224], ["Sc", 0.6089, 0.4451, 0.707], ["O", 0.128, 0.6253, 0.9892], ["O", 0.8035, 0.9782, 0.6589], ["O", 0.5831, 0.518, 0.8865], ["Sc", 0.7248, 0.7197, 0.8218], ["N", 0.0705, 0.1655, 0.6329], ["Ti", 0.3752, 0.4137, 0.5307], ["O", 0.3251, 0.1579, 0.8081], ["O", 0.3574, 0.8204, 0.7468], ["O", 0.5019, 0.3677, 0.5685], ["O", 0.0391, 0.2485, 0.9534], ["O", 0.1446, 0.9886, 0.9546], ["N", 0.5558, 0.0057, 0.7811], ["O", 0.4094, 0.7682, 0.6545], ["O", 0.1431, 0.4881, 0.8296], ["O", 0.4072, 0.9903, 0.4842], ["O", 0.0304, 0.3471, 0.7272], ["Ti", 0.2364, 0.1605, 0.6225], ["Ti", 0.6417, 0.6535, 0.9207], ["Sc", 0.2455, 0.9761, 0.5072], ["O", 0.3236, 0.2367, 0.6667], ["Ti", 0.239, 0.4978, 0.7813], ["O", 0.9813, 0.8564, 0.731], ["Ti", 0.6899, 0.1248, 0.6591], ["O", 0.9965, 0.1047, 0.7274], ["Sc", 0.9439, 0.9926, 0.7864], ["N", 0.873, 0.3854, 0.982], ["O", 0.2736, 0.4514, 0.958], ["O", 0.9922, 0.9493, 0.8526], ["O", 0.8333, 0.7243, 0.6676], ["O", 0.209, 0.8709, 0.5625], ["O", 0.3796, 0.3816, 0.8635], ["Sc", 0.0346, 0.6203, 0.8546], ["O", 0.8577, 0.9174, 0.5668], ["O", 0.024, 0.9296, 0.627], ["Ti", 0.8782, 0.2704, 0.7262], ["O", 0.0231, 0.9709, 0.4991], ["O", 0.4985, 0.2794, 0.9492], ["N", 0.7817, 0.4048, 0.5909], ["O", 0.3108, 0.9017, 0.8528], ["O", 0.9623, 0.4883, 0.6439], ["Sc", 0.2337, 0.4621, 0.8966], ["O", 0.2233, 0.5109, 0.6567], ["Ti", 0.1722, 0.8561, 0.6252], ["N", 0.2802, 0.9929, 0.6395], ["Ti", 0.4563, 0.1953, 0.6991], ["O", 0.555, 0.2529, 0.8359], ["N", 0.8117, 0.3212, 0.787], ["O", 0.8518, 0.3019, 0.884], ["Ti", 0.3117, 0.6383, 0.683], ["N", 0.2567, 0.3071, 0.4963], ["O", 0.9386, 0.6076, 0.7375], ["Sc", 0.8723, 0.3772, 0.5268], ["O", 0.0415, 0.4935, 0.9054], ["O", 0.0526, 0.4168, 0.569], ["O", 0.1465, 0.6799, 0.6014], ["O", 0.5349, 0.7113, 0.8259], ["O", 0.7423, 0.7364, 0.8851], ["O", 0.6526, 0.5553, 0.6509], ["Ti", 0.6431, 0.9606, 0.7363], ["N", 0.6807, 0.5848, 0.7651], ["Sc", 0.3698, 0.976, 0.7911], ["Ti", 0.1869, 0.7098, 0.5394], ["O", 0.259, 0.3381, 0.7654], ["O", 0.1094, 0.7369, 0.8076], ["O", 0.6241, 0.6203, 0.4547], ["O", 0.7839, 0.7729, 0.4861], ["Ti", 0.4073, 0.3006, 0.805], ["O", 0.1881, 0.1087, 0.5561], ["O", 0.7942, 0.4152, 0.7122], ["O", 0.1988, 0.6037, 0.7339], ["O", 0.3221, 0.0632, 0.7283], ["Ti", 0.9606, 0.0687, 0.6692], ["N", 0.8269, 0.6823, 0.5821], ["O", 0.9656, 0.216, 0.5496], ["O", 0.1495, 0.1174, 0.4592], ["O", 0.7357, 0.1115, 0.7317], ["N", 0.4018, 0.5201, 0.7933], ["O", 0.7088, 0.5686, 0.9656], ["Ti", 0.9471, 0.367, 0.9262], ["O", 0.123, 0.7829, 0.8926], ["O", 0.1327, 0.6155, 0.4502], ["N", 0.5058, 0.7425, 0.9396], ["O", 0.2575, 0.323, 0.5849], ["O", 0.0297, 0.7068, 0.5242], ["O", 0.9686, 0.4643, 0.4839], ["Sc", 0.158, 0.7999, 0.7466], ["Ti", 0.8922, 0.2334, 0.8303], ["Sc", 0.0058, 0.0378, 0.5634], ["O", 0.3432, 0.8687, 0.9774], ["Sc", 0.5417, 0.3382, 0.8929], ["O", 0.9574, 0.7797, 0.9613], ["Ti", 0.7968, 0.8336, 0.6198], ["Sc", 0.986, 0.9241, 0.9262], ["N", 0.2781, 0.5529, 0.5489]]}, "structure_after_r2scan": {"lattice_angstrom": [[10.88, 0.0, 0.0], [0.0, 10.88, 0.0], [0.0, 0.0, 30.85]], "sites_fractional": [["Si", 0.0314, 0.0203, 0.4477], ["Si", 0.234, 0.2417, 0.4436], ["Si", 0.0201, 0.5183, 0.4386], ["Si", 0.226, 0.7279, 0.4379], ["Si", 0.5049, 0.0282, 0.445], ["Si", 0.716, 0.2286, 0.4457], ["Si", 0.5216, 0.5197, 0.4387], ["Si", 0.7245, 0.7255, 0.4408], ["Si", 0.1227, 0.3721, 0.3963], ["Si", 0.3753, 0.1355, 0.397], ["Si", 0.1218, 0.8782, 0.3975], ["Si", 0.3772, 0.6271, 0.3965], ["Si", 0.6264, 0.3729, 0.3967], ["Si", 0.8751, 0.1259, 0.4046], ["Si", 0.6161, 0.8779, 0.4014], ["Si", 0.8726, 0.626, 0.3968], ["Si", 0.9958, 0.2451, 0.3543], ["Si", 0.2511, 0.0031, 0.3538], ["Si", 0.9976, 0.7517, 0.353], ["Si", 0.2515, 0.4981, 0.3532], ["Si", 0.5006, 0.2534, 0.3522], ["Si", 0.7511, 0.9986, 0.357], ["Si", 0.5013, 0.7535, 0.3531], ["Si", 0.7509, 0.4984, 0.3528], ["Si", 0.125, 0.125, 0.3086], ["Si", 0.375, 0.375, 0.3086], ["Si", 0.125, 0.625, 0.3086], ["Si", 0.375, 0.875, 0.3086], ["Si", 0.625, 0.125, 0.3086], ["Si", 0.875, 0.375, 0.3086], ["Si", 0.625, 0.625, 0.3086], ["Si", 0.875, 0.875, 0.3086], ["Si", 0.0, 0.0, 0.2645], ["Si", 0.25, 0.25, 0.2645], ["Si", 0.0, 0.5, 0.2645], ["Si", 0.25, 0.75, 0.2645], ["Si", 0.5, 0.0, 0.2645], ["Si", 0.75, 0.25, 0.2645], ["Si", 0.5, 0.5, 0.2645], ["Si", 0.75, 0.75, 0.2645], ["Si", 0.125, 0.375, 0.2204], ["Si", 0.375, 0.125, 0.2204], ["Si", 0.125, 0.875, 0.2204], ["Si", 0.375, 0.625, 0.2204], ["Si", 0.625, 0.375, 0.2204], ["Si", 0.875, 0.125, 0.2204], ["Si", 0.625, 0.875, 0.2204], ["Si", 0.875, 0.625, 0.2204], ["Si", 0.0, 0.25, 0.1763], ["Si", 0.25, 0.0, 0.1763], ["Si", 0.0, 0.75, 0.1763], ["Si", 0.25, 0.5, 0.1763], ["Si", 0.5, 0.25, 0.1763], ["Si", 0.75, 0.0, 0.1763], ["Si", 0.5, 0.75, 0.1763], ["Si", 0.75, 0.5, 0.1763], ["Si", 0.125, 0.125, 0.1322], ["Si", 0.375, 0.375, 0.1322], ["Si", 0.125, 0.625, 0.1322], ["Si", 0.375, 0.875, 0.1322], ["Si", 0.625, 0.125, 0.1322], ["Si", 0.875, 0.375, 0.1322], ["Si", 0.625, 0.625, 0.1322], ["Si", 0.875, 0.875, 0.1322], ["Si", 0.9998, 0.0004, 0.0885], ["Si", 0.255, 0.2449, 0.0858], ["Si", 0.0017, 0.498, 0.0909], ["Si", 0.2546, 0.7467, 0.0887], ["Si", 0.4992, 0.9996, 0.0839], ["Si", 0.7506, 0.2503, 0.0884], ["Si", 0.5011, 0.4992, 0.0865], ["Si", 0.746, 0.7533, 0.0865], ["Si", 0.1285, 0.3788, 0.0466], ["Si", 0.3697, 0.1193, 0.035], ["Si", 0.1199, 0.8665, 0.0474], ["Si", 0.3811, 0.6286, 0.0413], ["Si", 0.6233, 0.3687, 0.0426], ["Si", 0.8779, 0.1271, 0.0443], ["Si", 0.6295, 0.8787, 0.0366], ["Si", 0.8761, 0.6208, 0.0482], ["Si", 0.9825, 0.279, 0.0041], ["Si", 0.2393, 0.9666, 0.9962], ["Si", 0.0191, 0.7193, 0.0041], ["Si", 0.2314, 0.5198, 0.0021], ["Si", 0.5321, 0.2211, 0.9947], ["Si", 0.7519, 0.0244, 0.9946], ["Si", 0.4747, 0.7767, 0.9931], ["Si", 0.7694, 0.4851, 0.0044], ["N", 0.3197, 0.6366, 0.8827], ["O", 0.8047, 0.0976, 0.8178], ["Sc", 0.3149, 0.8027, 0.9118], ["O", 0.6387, 0.1191, 0.9826], ["Sc", 0.0604, 0.4938, 0.699], ["Sc", 0.6509, 0.1855, 0.7889], ["O", 0.8685, 0.6022, 0.8205], ["O", 0.8378, 0.9958, 0.953], ["N", 0.587, 0.2954, 0.6635], ["O", 0.2578, 0.7849, 0.4865], ["Ti", 0.8813, 0.7707, 0.535], ["Ti", 0.4475, 0.5905, 0.8502], ["N", 0.5323, 0.0487, 0.685], ["Ti", 0.8156, 0.5063, 0.7709], ["Ti", 0.8545, 0.7449, 0.7275], ["O", 0.7642, 0.8539, 0.7673], ["Ti", 0.6253, 0.3219, 0.602], ["Ti", 0.142, 0.8649, 0.8404], ["O", 0.5055, 0.3017, 0.7495], ["Sc", 0.4923, 0.6932, 0.7592], ["N", 0.8538, 0.2119, 0.6651], ["Ti", 0.1786, 0.5033, 0.5952], ["Ti", 0.1465, 0.2734, 0.5415], ["N", 0.4554, 0.5891, 0.7014], ["Ti", 0.3781, 0.9591, 0.6935], ["Ti", 0.5503, 0.7121, 0.6598], ["O", 0.0334, 0.1776, 0.8053], ["N", 0.6171, 0.1209, 0.4577], ["O", 0.5648, 0.8138, 0.7089], ["Sc", 0.1606, 0.1994, 0.7582], ["Sc", 0.9422, 0.3136, 0.6165], ["O", 0.1538, 0.9597, 0.7854], ["O", 0.2145, 0.7946, 0.6817], ["O", 0.6689, 0.1601, 0.6], ["O", 0.6338, 0.8209, 0.6213], ["O", 0.76, 0.3052, 0.4878], ["O", 0.4575, 0.4648, 0.4824], ["Ti", 0.8081, 0.555, 0.6228], ["Sc", 0.604, 0.4545, 0.7042], ["O", 0.1317, 0.628, 0.9886], ["O", 0.8092, 0.9839, 0.6563], ["O", 0.5826, 0.5262, 0.885], ["Sc", 0.7219, 0.729, 0.8209], ["N", 0.0722, 0.1705, 0.6313], ["Ti", 0.3742, 0.411, 0.529], ["O", 0.3149, 0.1798, 0.8055], ["O", 0.3534, 0.8413, 0.751], ["O", 0.4991, 0.3647, 0.5667], ["O", 0.0424, 0.2504, 0.9541], ["O", 0.1572, 0.9731, 0.9515], ["N", 0.5478, 0.0178, 0.7795], ["O", 0.3972, 0.7304, 0.6378], ["O", 0.135, 0.4894, 0.8336], ["O", 0.4107, 0.9923, 0.4843], ["O", 0.0282, 0.3337, 0.7266], ["Ti", 0.2395, 0.1595, 0.622], ["Ti", 0.6453, 0.657, 0.921], ["Sc", 0.2507, 0.9723, 0.5078], ["O", 0.3225, 0.2462, 0.6644], ["Ti", 0.2292, 0.5279, 0.7858], ["O", 0.9827, 0.8477, 0.7364], ["Ti", 0.6854, 0.1314, 0.6585], ["O", 0.9979, 0.0985, 0.7253], ["Sc", 0.9536, 0.9978, 0.7864], ["N", 0.874, 0.3836, 0.9828], ["O", 0.2768, 0.4556, 0.9578], ["O", 0.988, 0.9357, 0.8485], ["O", 0.831, 0.7337, 0.6697], ["O", 0.2314, 0.8654, 0.5635], ["O", 0.375, 0.3974, 0.8624], ["Sc", 0.0242, 0.6213, 0.8566], ["O", 0.8602, 0.9152, 0.5669], ["O", 0.0397, 0.932, 0.6248], ["Ti", 0.8666, 0.2668, 0.725], ["O", 0.0271, 0.9711, 0.499], ["O", 0.499, 0.28, 0.9479], ["N", 0.7814, 0.4079, 0.5902], ["O", 0.3032, 0.9106, 0.8553], ["O", 0.9589, 0.4862, 0.6453], ["Sc", 0.232, 0.4749, 0.8974], ["O", 0.2194, 0.4959, 0.656], ["Ti", 0.1895, 0.8596, 0.625], ["N", 0.2904, 0.9972, 0.6407], ["Ti", 0.456, 0.2095, 0.697], ["O", 0.547, 0.2688, 0.8335], ["N", 0.8068, 0.3257, 0.7874], ["O", 0.8584, 0.3024, 0.8833], ["Ti", 0.3068, 0.6302, 0.6778], ["N", 0.2547, 0.3039, 0.4952], ["O", 0.9374, 0.5962, 0.7364], ["Sc", 0.8724, 0.3778, 0.526], ["O", 0.0368, 0.4994, 0.9075], ["O", 0.0515, 0.4171, 0.5684], ["O", 0.1519, 0.6744, 0.6019], ["O", 0.5351, 0.7233, 0.8238], ["O", 0.7444, 0.7402, 0.8839], ["O", 0.6513, 0.5659, 0.6504], ["Ti", 0.6379, 0.9683, 0.7357], ["N", 0.6834, 0.6031, 0.7601], ["Sc", 0.3579, 0.995, 0.7943], ["Ti", 0.1946, 0.7085, 0.5404], ["O", 0.2456, 0.3672, 0.7663], ["O", 0.1304, 0.7202, 0.8069], ["O", 0.6252, 0.6191, 0.455], ["O", 0.7886, 0.7701, 0.486], ["Ti", 0.4001, 0.3229, 0.8022], ["O", 0.1885, 0.1051, 0.5557], ["O", 0.7873, 0.4135, 0.7125], ["O", 0.1932, 0.6075, 0.7311], ["O", 0.3138, 0.0808, 0.729], ["Ti", 0.9639, 0.0714, 0.6674], ["N", 0.8278, 0.6824, 0.5833], ["O", 0.9666, 0.2163, 0.5479], ["O", 0.1528, 0.114, 0.4576], ["O", 0.7319, 0.1232, 0.731], ["N", 0.396, 0.5383, 0.7933], ["O", 0.713, 0.5661, 0.9641], ["Ti", 0.9486, 0.367, 0.9276], ["O", 0.1144, 0.7774, 0.8916], ["O", 0.1307, 0.6166, 0.4493], ["N", 0.5093, 0.7439, 0.9401], ["O", 0.2574, 0.323, 0.5829], ["O", 0.0351, 0.7119, 0.5259], ["O", 0.9714, 0.463, 0.4835], ["Sc", 0.1631, 0.8004, 0.7462], ["Ti", 0.89, 0.2359, 0.8294], ["Sc", 0.0051, 0.0387, 0.5624], ["O", 0.3487, 0.8653, 0.9797], ["Sc", 0.5328, 0.3477, 0.892], ["O", 0.9552, 0.7731, 0.9612], ["Ti", 0.7937, 0.8382, 0.6203], ["Sc", 0.9872, 0.9158, 0.9268], ["N", 0.279, 0.5498, 0.5478]]}, "definitions": "The barrier for holes is the channel's valence edge less the insulator's, and that for electrons is the insulator's conduction edge less the channel's. By our own rule, the glass's valence edge passes over one filled level for every 20 anions, which in oxides usually puts it 0.2 to 0.7 eV under the highest, and with nitrogen can put it further. Its conduction edge passes over up to as many empty levels that are spread over fewer than ten atoms.", "run_times": ["r²SCAN and HSE06 on the channel's crystal in our DFT code (8 atoms): 26 s on 16 vCPUs (Intel Xeon).", "melt, quench and vibrations of the glass with PET-MAD, 6 runs (106 atoms): 2,267 to 3,290 s each on 4 vCPUs (AMD EPYC).", "r²SCAN relaxation of the glass in our DFT code, 6 runs (106 atoms): 126 to 557 s each on 16 vCPUs (AMD EPYC, Intel Xeon).", "levels of the glass in our DFT code, once with HSE06 and twice with dielectric-dependent PBE0, 6 runs (106 atoms): 236 to 696 s each on 16 vCPUs (AMD EPYC, Intel Xeon).", "melt and quench of the insulator on the channel with PET-MAD, 10 runs (221 atoms): 490 to 2,471 s each on 16 vCPUs (AMD EPYC, Intel Xeon).", "r²SCAN relaxation of the stack in our DFT code, 10 runs (221 atoms): 109 to 397 s each on 16 vCPUs (AMD EPYC, Intel Xeon)."]}